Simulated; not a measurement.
{"formula": "Na2PaNpO6", "space_group": "P2_1/c", "property": "refractive index and optical absorption", "method": {"name": "r²SCAN by independent particles, moved to HSE06's gap, without excitons, local fields, phonons or spin–orbit coupling", "program": "dft", "known_error": "We have no test on magnets, and in our tests on 54 other crystals with direct gaps over 1.2 eV, it missed the refractive index measured below the gap by 3% on average."}, "notes": ["Spin–orbit coupling, which is left out, splits a partly filled f shell, and may change the gap and this spectrum markedly.", "The onsets share the error of HSE06's gap. We have no test on such magnets, and in our tests on four magnetic dioxides of actinides HSE06 missed the measured gap by 0.3 eV on average.", "Coordinates of k are in the reciprocal axes of the conventional cell.", "The remaining notes are on the crystal's structure and ground state.", "Few compounds of Pa have been made, so a missing competing phase is likelier than usual.", "A partly filled 5f shell has several states in r²SCAN, and a calculation can end in one that is up to 0.1 eV per atom above the lowest, with another gap and another ranking of the magnetic orders.", "The ground state's moments on neptunium are the spins alone, without the orbital moments that spin–orbit coupling brings. The real moments on neptunium, and their order, may be quite different, or they may vanish.", "r²SCAN puts the filled 5f levels of neptunium too high and the empty ones too low, so the real gap may be much wider than r²SCAN's, as it was by 1.5 to 2 eV in our tests of three dioxides.", "With spin–orbit coupling a gap in r²SCAN is usually too narrow, so it needn't be nearer the real one than the gap without.", "r²SCAN can choose the wrong magnetic order, or give one to a crystal that really has none."], "caution": "Some of these results are doubtful; see the notes after them.", "structure": {"cell": {"a": 5.785, "b": 5.896, "c": 10.066, "beta": 124.13}, "sites": [["Na", "4e", 0.2581, 0.0366, 0.7521], ["Pa", "2a", 0, 0, 0], ["Np", "2d", 0.5, 0, 0.5], ["O", "4e", 0.1406, 0.04, 0.2423], ["O", "4e", 0.2569, 0.6928, 0.0558], ["O", "4e", 0.3644, 0.2065, 0.0523]], "relaxed_in": "r²SCAN", "starting_structure": "a calculated one from the Alexandria database"}, "values": {"refractive_index_at_long_wavelengths": 1.99, "electronic_permittivity": 3.95, "refractive_index_at_589_nm": 2.04, "refractive_index_at_589_nm_by_polarisation": {"at 58° from a": 2.0, "at 24° from c": 2.05, "along b": 2.06}, "birefringence_at_long_wavelengths": 0.052, "birefringence_at_589_nm": 0.057, "abbe_number": 26, "onset_of_direct_absorption_at_1_per_μm_eV": 3.14, "onset_above_band_gap_eV": 0.02, "onset_of_direct_absorption_at_10_per_μm_eV": 5.21, "direct_absorption_at_589_nm_per_μm": 0, "efficiency_of_an_ideal_solar_cell_0.5_μm_thick_by_direct_absorption_percent": 2.8}, "ground_state": {"method": "r²SCAN", "program": "dft", "energy_above_hull_meV_per_atom": 49, "magnetic_order": "ferromagnetic", "kind_of_order_is_decided_in_this_method": false}, "notes_on_the_results": {"notes": ["Every transition is moved up by 1.97 eV, which makes the least direct gap 3.11 eV, as in HSE06. That is also its band gap.", "The transition across r²SCAN's least direct gap, at the zone-boundary point k = (0.5, 0, 0), is forbidden or nearly so: its Kane energy 2|p|²/m is under 0.01 eV. No transition at that point up to 3.0 eV higher has a mean Kane energy of 1 eV.", "The polarisations' onsets lie close together: their spread, from where one reaches 1 per μm to where all do, is 0.06 eV.", "Up to 10 eV, the mean ε₂, smoothed by 0.1 eV, has peaks of 0.29 at 3.7 eV and 4.9 at 8.4 eV.", "Sunlight (AM1.5G) offers 1.3 mA/cm² above the band gap of 3.11 eV, of which a film 500 nm thick on a mirror, with no reflection at its front, absorbs 1.1. With only the radiative loss of a perfect absorber with that gap, a film's efficiency would be 2.8%. That is as uncertain as the absorption near the edge.", "The shift exceeds the gap that it corrects, so the strength of the absorption near the edge is uncertain. Where that absorption is strong, the index is uncertain too, even at long wavelengths. In a magnet one shift for all transitions is crude, and those within an ion's own shell, which colour many such crystals, are missing. With Pa and Np, spin–orbit coupling could lower the edge by anything from almost nothing to about 1.2 eV, and no value from this spectrum is corrected for that. If p, d or f levels of Pa and Np form a band edge, spin–orbit coupling mixes them, which can brighten a weak or forbidden transition, though not one that parity forbids. r²SCAN misplaces the f levels of Pa and Np, so the transitions from or to them are unreliable.", "The remaining notes are on the crystal's structure and ground state.", "The magnetic order is undecided, since the lowest states are too close to rank with confidence.", "The gap depends on the order: in r²SCAN and on the same k-points, another state, with opposed spins and no net moment, has a gap that is 0.08 eV wider."]}, "run_times": {"this_property": ["HSE06 single point with band energies, 2 runs (20 atoms, 24 k-points, bands at 5 k-points, spin-polarised): 4.1 to 8.2 min each on 16 vCPUs (Intel Xeon).", "PBEsol+U single point, 2 runs (20 atoms, 8 k-points, spin-polarised): 24 to 47 s each on 4 vCPUs (Intel Xeon).", "PBEsol+U search for the lowest filling of the orbitals (20 atoms, 8 k-points, spin-polarised, light settings): 96 s on 4 vCPUs (Intel Xeon).", "r²SCAN single point with independent-particle optics, 2 runs (20 atoms, 160 k-points, spin-polarised): 2.1 min (1 k-point for the optics, 75 empty bands) and 16 min (109 empty bands, k·p interpolation between the k-points) on 16 vCPUs (Intel Xeon).", "Together these used 8.4 vCPU-hours."]}}